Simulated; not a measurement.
{"formula": "BaNb2O6", "space_group": "C222_1", "property": "infrared spectrum", "method": {"name": "r²SCAN, from the harmonic vibrations at Γ and the Born charges", "program": "dft", "known_error": "In our tests of r²SCAN on 200 measured infrared and Raman lines of 41 crystals, half of the frequencies were within 1.6% and nine in ten within 7%, soft ones worst, but no intensity was compared with a measurement."}, "notes": ["By symmetry, the optical modes are 25A, seen in Raman spectra alone; and 28B1 + 26B2 + 26B3, seen in both Raman and infrared spectra.", "Only a few kinds of bond are examined in naming a mode's motion, so it may also stretch others.", "The lines are at their harmonic, transverse frequencies. Stability away from Γ wasn't calculated. Intensities are areas, averaged over directions and for a mole of the formula as it's written. A relative one has the largest as 100, and is null where symmetry forbids the line. Brackets give the direction of the field that is absorbed. Only the main shares of the kinetic energy are given.", "The remaining notes are on the crystal's structure and ground state.", "A real form can lie above another if it is made at high pressure or temperature. DFT can also misrank two forms, as r²SCAN puts rutile above anatase, and hcp Co above bcc.", "In a wide-gap oxide of Ti, V, Nb, Ta, Mo or W, the gap in r²SCAN is typically 0 to 15% below the measured edge of absorption, by our tests."], "values": {"infrared_active_lines": 80, "strongest_line_cm-1": 606, "its_intensity_km_per_mol": 2309, "total_intensity_km_per_mol": 15429, "highest_polar_longitudinal_frequency_cm-1": 902, "lines": [{"frequency_cm-1": 42, "symmetry": "B1 (∥ c)", "relative_intensity": 4, "raman_active": true, "kinetic_energy": "O 44%, Nb 38%, Ba 18%"}, {"frequency_cm-1": 62, "symmetry": "B2 (∥ b)", "relative_intensity": 1, "raman_active": true, "kinetic_energy": "Nb 62%, Ba 35%"}, {"frequency_cm-1": 65, "symmetry": "A", "relative_intensity": null, "raman_active": true, "kinetic_energy": "Ba 97%"}, {"frequency_cm-1": 67, "symmetry": "B1 (∥ c)", "relative_intensity": 1, "raman_active": true, "kinetic_energy": "Ba 91%"}, {"frequency_cm-1": 68, "symmetry": "B3 (∥ a)", "relative_intensity": 0, "raman_active": true, "kinetic_energy": "Ba 95%"}, {"frequency_cm-1": 70, "symmetry": "B2 (∥ b)", "relative_intensity": 0, "raman_active": true, "kinetic_energy": "Ba 61%, Nb 38%"}, {"frequency_cm-1": 78, "symmetry": "B3 (∥ a)", "relative_intensity": 0, "raman_active": true, "kinetic_energy": "Ba 86%"}, {"frequency_cm-1": 78, "symmetry": "A", "relative_intensity": null, "raman_active": true, "kinetic_energy": "Ba 96%"}, {"frequency_cm-1": 79, "symmetry": "B1 (∥ c)", "relative_intensity": 0, "raman_active": true, "kinetic_energy": "Ba 92%"}, {"frequency_cm-1": 85, "symmetry": "A", "relative_intensity": null, "raman_active": true, "kinetic_energy": "Nb 75%, O 23%"}, {"frequency_cm-1": 93, "symmetry": "B2 (∥ b)", "relative_intensity": 16, "raman_active": true, "kinetic_energy": "Ba 61%, O 23%, Nb 16%"}, {"frequency_cm-1": 95, "symmetry": "B1 (∥ c)", "relative_intensity": 16, "raman_active": true, "kinetic_energy": "Ba 48%, Nb 30%, O 22%"}, {"frequency_cm-1": 102, "symmetry": "B3 (∥ a)", "relative_intensity": 2, "raman_active": true, "kinetic_energy": "Ba 67%, Nb 23%"}, {"frequency_cm-1": 108, "symmetry": "B1 (∥ c)", "relative_intensity": 0, "raman_active": true, "kinetic_energy": "Ba 55%, Nb 34%"}, {"frequency_cm-1": 113, "symmetry": "B1 (∥ c)", "relative_intensity": 0, "raman_active": true, "kinetic_energy": "Nb 55%, Ba 31%"}, {"frequency_cm-1": 117, "symmetry": "B3 (∥ a)", "relative_intensity": 0, "raman_active": true, "kinetic_energy": "Ba 91%"}, {"frequency_cm-1": 120, "symmetry": "B2 (∥ b)", "relative_intensity": 0, "raman_active": true, "kinetic_energy": "Nb 80%, O 19%"}, {"frequency_cm-1": 125, "symmetry": "A", "relative_intensity": null, "raman_active": true, "kinetic_energy": "Nb 90%"}, {"frequency_cm-1": 136, "symmetry": "B3 (∥ a)", "relative_intensity": 4, "raman_active": true, "kinetic_energy": "O 45%, Nb 40%"}, {"frequency_cm-1": 151, "symmetry": "B1 (∥ c)", "relative_intensity": 14, "raman_active": true, "kinetic_energy": "Nb 48%, O 47%"}, {"frequency_cm-1": 156, "symmetry": "B1 (∥ c)", "relative_intensity": 2, "raman_active": true, "kinetic_energy": "O 59%, Nb 30%"}, {"frequency_cm-1": 156, "symmetry": "B3 (∥ a)", "relative_intensity": 0, "raman_active": true, "kinetic_energy": "Nb 52%, O 46%"}, {"frequency_cm-1": 159, "symmetry": "B2 (∥ b)", "relative_intensity": 0, "raman_active": true, "kinetic_energy": "O 64%, Nb 34%"}, {"frequency_cm-1": 163, "symmetry": "A", "relative_intensity": null, "raman_active": true, "kinetic_energy": "O 73%, Nb 24%"}, {"frequency_cm-1": 173, "symmetry": "B1 (∥ c)", "relative_intensity": 5, "raman_active": true, "kinetic_energy": "Nb 53%, O 39%"}, {"frequency_cm-1": 176, "symmetry": "B2 (∥ b)", "relative_intensity": 0, "raman_active": true, "kinetic_energy": "O 75%, Nb 24%"}, {"frequency_cm-1": 180, "symmetry": "A", "relative_intensity": null, "raman_active": true, "kinetic_energy": "O 60%, Nb 40%"}, {"frequency_cm-1": 182, "symmetry": "B2 (∥ b)", "relative_intensity": 0, "raman_active": true, "kinetic_energy": "O 92%"}, {"frequency_cm-1": 184, "symmetry": "B3 (∥ a)", "relative_intensity": 6, "raman_active": true, "kinetic_energy": "O 77%, Nb 22%"}, {"frequency_cm-1": 189, "symmetry": "B1 (∥ c)", "relative_intensity": 7, "raman_active": true, "kinetic_energy": "O 65%, Nb 33%"}, {"frequency_cm-1": 193, "symmetry": "B2 (∥ b)", "relative_intensity": 23, "raman_active": true, "kinetic_energy": "O 53%, Nb 43%"}, {"frequency_cm-1": 210, "symmetry": "A", "relative_intensity": null, "raman_active": true, "kinetic_energy": "Nb 52%, O 48%"}, {"frequency_cm-1": 214, "symmetry": "B3 (∥ a)", "relative_intensity": 7, "raman_active": true, "kinetic_energy": "O 53%, Nb 44%"}, {"frequency_cm-1": 220, "symmetry": "A", "relative_intensity": null, "raman_active": true, "kinetic_energy": "O 76%, Nb 23%"}, {"frequency_cm-1": 229, "symmetry": "B3 (∥ a)", "relative_intensity": 2, "raman_active": true, "kinetic_energy": "O 59%, Nb 39%"}, {"frequency_cm-1": 232, "symmetry": "B1 (∥ c)", "relative_intensity": 0, "raman_active": true, "kinetic_energy": "O 97%"}, {"frequency_cm-1": 234, "symmetry": "B2 (∥ b)", "relative_intensity": 6, "raman_active": true, "kinetic_energy": "O 80%, Nb 19%"}, {"frequency_cm-1": 239, "symmetry": "B2 (∥ b)", "relative_intensity": 76, "raman_active": true, "kinetic_energy": "O 70%, Nb 29%"}, {"frequency_cm-1": 240, "symmetry": "A", "relative_intensity": null, "raman_active": true, "kinetic_energy": "O 58%, Nb 41%"}, {"frequency_cm-1": 243, "symmetry": "B3 (∥ a)", "relative_intensity": 9, "raman_active": true, "kinetic_energy": "O 60%, Nb 39%"}, {"frequency_cm-1": 249, "symmetry": "B1 (∥ c)", "relative_intensity": 6, "raman_active": true, "kinetic_energy": "O 65%, Nb 34%"}, {"frequency_cm-1": 262, "symmetry": "A", "relative_intensity": null, "raman_active": true, "kinetic_energy": "O 69%, Nb 31%"}, {"frequency_cm-1": 267, "symmetry": "B1 (∥ c)", "relative_intensity": 2, "raman_active": true, "kinetic_energy": "O 77%, Nb 22%"}, {"frequency_cm-1": 275, "symmetry": "B3 (∥ a)", "relative_intensity": 8, "raman_active": true, "kinetic_energy": "O 82%, Nb 17%"}, {"frequency_cm-1": 276, "symmetry": "B2 (∥ b)", "relative_intensity": 9, "raman_active": true, "kinetic_energy": "O 64%, Nb 36%"}, {"frequency_cm-1": 276, "symmetry": "B1 (∥ c)", "relative_intensity": 0, "raman_active": true, "kinetic_energy": "O 79%, Nb 20%"}, {"frequency_cm-1": 279, "symmetry": "B3 (∥ a)", "relative_intensity": 0, "raman_active": true, "kinetic_energy": "O 70%, Nb 28%"}, {"frequency_cm-1": 282, "symmetry": "B1 (∥ c)", "relative_intensity": 0, "raman_active": true, "kinetic_energy": "O 83%, Nb 17%"}, {"frequency_cm-1": 282, "symmetry": "B2 (∥ b)", "relative_intensity": 4, "raman_active": true, "kinetic_energy": "Nb 56%, O 44%"}, {"frequency_cm-1": 289, "symmetry": "A", "relative_intensity": null, "raman_active": true, "kinetic_energy": "O 72%, Nb 28%"}, {"frequency_cm-1": 292, "symmetry": "B2 (∥ b)", "relative_intensity": 7, "raman_active": true, "kinetic_energy": "O 91%"}, {"frequency_cm-1": 303, "symmetry": "B3 (∥ a)", "relative_intensity": 2, "raman_active": true, "kinetic_energy": "O 82%, Nb 17%"}, {"frequency_cm-1": 316, "symmetry": "A", "relative_intensity": null, "raman_active": true, "kinetic_energy": "O 94%"}, {"frequency_cm-1": 317, "symmetry": "B1 (∥ c)", "relative_intensity": 0, "raman_active": true, "kinetic_energy": "O 92%"}, {"frequency_cm-1": 317, "symmetry": "B3 (∥ a)", "relative_intensity": 49, "raman_active": true, "kinetic_energy": "O 81%, Nb 19%"}, {"frequency_cm-1": 318, "symmetry": "A", "relative_intensity": null, "raman_active": true, "kinetic_energy": "O 91%"}, {"frequency_cm-1": 320, "symmetry": "B2 (∥ b)", "relative_intensity": 12, "raman_active": true, "kinetic_energy": "O 89%"}, {"frequency_cm-1": 326, "symmetry": "B3 (∥ a)", "relative_intensity": 2, "raman_active": true, "kinetic_energy": "O 85%"}, {"frequency_cm-1": 329, "symmetry": "B1 (∥ c)", "relative_intensity": 11, "raman_active": true, "kinetic_energy": "O 68%, Nb 31%"}, {"frequency_cm-1": 338, "symmetry": "A", "relative_intensity": null, "raman_active": true, "kinetic_energy": "O 73%, Nb 27%"}, {"frequency_cm-1": 353, "symmetry": "A", "relative_intensity": null, "raman_active": true, "kinetic_energy": "O 92%"}, {"frequency_cm-1": 361, "symmetry": "B3 (∥ a)", "relative_intensity": 2, "raman_active": true, "kinetic_energy": "O 76%, Nb 24%"}, {"frequency_cm-1": 379, "symmetry": "B2 (∥ b)", "relative_intensity": 29, "raman_active": true, "kinetic_energy": "O 85%, Nb 15%"}, {"frequency_cm-1": 383, "symmetry": "B3 (∥ a)", "relative_intensity": 0, "raman_active": true, "kinetic_energy": "O 67%, Nb 33%"}, {"frequency_cm-1": 386, "symmetry": "B2 (∥ b)", "relative_intensity": 16, "raman_active": true, "kinetic_energy": "O 86%"}, {"frequency_cm-1": 389, "symmetry": "B1 (∥ c)", "relative_intensity": 7, "raman_active": true, "kinetic_energy": "O 89%"}, {"frequency_cm-1": 394, "symmetry": "A", "relative_intensity": null, "raman_active": true, "kinetic_energy": "O 81%, Nb 19%", "motion": "stretches Nb–O"}, {"frequency_cm-1": 397, "symmetry": "B3 (∥ a)", "relative_intensity": 4, "raman_active": true, "kinetic_energy": "O 68%, Nb 32%"}, {"frequency_cm-1": 404, "symmetry": "A", "relative_intensity": null, "raman_active": true, "kinetic_energy": "O 82%, Nb 18%"}, {"frequency_cm-1": 411, "symmetry": "B1 (∥ c)", "relative_intensity": 37, "raman_active": true, "kinetic_energy": "O 92%", "motion": "stretches Nb–O"}, {"frequency_cm-1": 427, "symmetry": "B1 (∥ c)", "relative_intensity": 0, "raman_active": true, "kinetic_energy": "O 74%, Nb 25%", "motion": "stretches Nb–O"}, {"frequency_cm-1": 435, "symmetry": "B3 (∥ a)", "relative_intensity": 0, "raman_active": true, "kinetic_energy": "O 77%, Nb 23%"}, {"frequency_cm-1": 438, "symmetry": "B2 (∥ b)", "relative_intensity": 3, "raman_active": true, "kinetic_energy": "O 98%", "motion": "stretches Nb–O"}, {"frequency_cm-1": 439, "symmetry": "A", "relative_intensity": null, "raman_active": true, "kinetic_energy": "O 85%", "motion": "stretches Nb–O"}, {"frequency_cm-1": 443, "symmetry": "B2 (∥ b)", "relative_intensity": 3, "raman_active": true, "kinetic_energy": "O 96%"}, {"frequency_cm-1": 455, "symmetry": "B3 (∥ a)", "relative_intensity": 0, "raman_active": true, "kinetic_energy": "O 96%", "motion": "stretches Nb–O"}, {"frequency_cm-1": 461, "symmetry": "B1 (∥ c)", "relative_intensity": 24, "raman_active": true, "kinetic_energy": "O 90%", "motion": "stretches Nb–O"}, {"frequency_cm-1": 468, "symmetry": "A", "relative_intensity": null, "raman_active": true, "kinetic_energy": "O 56%, Nb 43%"}, {"frequency_cm-1": 475, "symmetry": "B1 (∥ c)", "relative_intensity": 0, "raman_active": true, "kinetic_energy": "O 89%", "motion": "stretches Nb–O"}, {"frequency_cm-1": 476, "symmetry": "B2 (∥ b)", "relative_intensity": 22, "raman_active": true, "kinetic_energy": "O 99%", "motion": "stretches Nb–O"}, {"frequency_cm-1": 488, "symmetry": "A", "relative_intensity": null, "raman_active": true, "kinetic_energy": "O 96%", "motion": "stretches Nb–O"}, {"frequency_cm-1": 501, "symmetry": "B3 (∥ a)", "relative_intensity": 0, "raman_active": true, "kinetic_energy": "O 76%, Nb 23%", "motion": "stretches Nb–O"}, {"frequency_cm-1": 512, "symmetry": "A", "relative_intensity": null, "raman_active": true, "kinetic_energy": "O 88%", "motion": "stretches Nb–O"}, {"frequency_cm-1": 547, "symmetry": "B2 (∥ b)", "relative_intensity": 0, "raman_active": true, "kinetic_energy": "O 98%", "motion": "stretches Nb–O"}, {"frequency_cm-1": 559, "symmetry": "B3 (∥ a)", "relative_intensity": 3, "raman_active": true, "kinetic_energy": "O 81%, Nb 19%", "motion": "stretches Nb–O"}, {"frequency_cm-1": 561, "symmetry": "B1 (∥ c)", "relative_intensity": 40, "raman_active": true, "kinetic_energy": "O 99%", "motion": "stretches Nb–O"}, {"frequency_cm-1": 576, "symmetry": "B2 (∥ b)", "relative_intensity": 0, "raman_active": true, "kinetic_energy": "O 95%", "motion": "stretches Nb–O"}, {"frequency_cm-1": 578, "symmetry": "B3 (∥ a)", "relative_intensity": 21, "raman_active": true, "kinetic_energy": "O 95%", "motion": "stretches Nb–O"}, {"frequency_cm-1": 580, "symmetry": "B2 (∥ b)", "relative_intensity": 8, "raman_active": true, "kinetic_energy": "O 84%, Nb 16%", "motion": "stretches Nb–O"}, {"frequency_cm-1": 589, "symmetry": "B1 (∥ c)", "relative_intensity": 5, "raman_active": true, "kinetic_energy": "O 96%", "motion": "stretches Nb–O"}, {"frequency_cm-1": 596, "symmetry": "B1 (∥ c)", "relative_intensity": 0, "raman_active": true, "kinetic_energy": "O 95%", "motion": "stretches Nb–O"}, {"frequency_cm-1": 597, "symmetry": "B2 (∥ b)", "relative_intensity": 4, "raman_active": true, "kinetic_energy": "O 91%", "motion": "stretches Nb–O"}, {"frequency_cm-1": 602, "symmetry": "A", "relative_intensity": null, "raman_active": true, "kinetic_energy": "O 94%", "motion": "stretches Nb–O"}, {"frequency_cm-1": 606, "symmetry": "B3 (∥ a)", "relative_intensity": 100, "raman_active": true, "kinetic_energy": "O 95%", "motion": "stretches Nb–O"}, {"frequency_cm-1": 626, "symmetry": "A", "relative_intensity": null, "raman_active": true, "kinetic_energy": "O 84%, Nb 16%", "motion": "stretches Nb–O"}, {"frequency_cm-1": 647, "symmetry": "A", "relative_intensity": null, "raman_active": true, "kinetic_energy": "O 97%", "motion": "stretches Nb–O"}, {"frequency_cm-1": 649, "symmetry": "B1 (∥ c)", "relative_intensity": 3, "raman_active": true, "kinetic_energy": "O 88%", "motion": "stretches Nb–O"}, {"frequency_cm-1": 671, "symmetry": "B2 (∥ b)", "relative_intensity": 0, "raman_active": true, "kinetic_energy": "O 85%", "motion": "stretches Nb–O"}, {"frequency_cm-1": 763, "symmetry": "B3 (∥ a)", "relative_intensity": 2, "raman_active": true, "kinetic_energy": "O 96%", "motion": "stretches Nb–O"}, {"frequency_cm-1": 811, "symmetry": "B2 (∥ b)", "relative_intensity": 10, "raman_active": true, "kinetic_energy": "O 96%", "motion": "stretches Nb–O"}, {"frequency_cm-1": 815, "symmetry": "B1 (∥ c)", "relative_intensity": 0, "raman_active": true, "kinetic_energy": "O 100%", "motion": "stretches Nb–O"}, {"frequency_cm-1": 859, "symmetry": "B3 (∥ a)", "relative_intensity": 0, "raman_active": true, "kinetic_energy": "O 93%", "motion": "stretches Nb–O"}, {"frequency_cm-1": 863, "symmetry": "A", "relative_intensity": null, "raman_active": true, "kinetic_energy": "O 95%", "motion": "stretches Nb–O"}, {"frequency_cm-1": 898, "symmetry": "B1 (∥ c)", "relative_intensity": 0, "raman_active": true, "kinetic_energy": "O 96%", "motion": "stretches Nb–O"}, {"frequency_cm-1": 901, "symmetry": "B2 (∥ b)", "relative_intensity": 0, "raman_active": true, "kinetic_energy": "O 96%", "motion": "stretches Nb–O"}]}, "structure": {"cell": {"a": 7.821, "b": 12.28, "c": 10.34}, "sites": [["Ba", "4b", 0, 0.0735, 0.25], ["Ba", "4b", 0, 0.6304, 0.25], ["Nb", "8c", 0.2284, 0.3617, 0.0722], ["Nb", "8c", 0.2318, 0.1431, 0.9228], ["O", "4a", 0.1979, 0, 0], ["O", "4a", 0.8089, 0, 0], ["O", "8c", -0.0003, 0.3799, 0.4649], ["O", "8c", -0.0021, 0.1589, 0.6146], ["O", "8c", 0.2197, 0.201, 0.3914], ["O", "8c", 0.2147, 0.4189, 0.25], ["O", "8c", 0.2191, 0.2035, 0.1078]], "relaxed_in": "r²SCAN", "starting_structure": "a measured one from the Crystallography Open Database"}, "ground_state": {"method": "r²SCAN", "program": "dft", "energy_above_hull_meV_per_atom": 7, "magnetic_order": "none"}, "notes_on_the_results": {"notes": ["The Born charges, as means over directions and each element's atoms, are 2.87 for Ba, 7.01 for Nb and −2.81 for O. A line's dipole needn't follow from the mean Born charges, since their principal values run from −6.99 to −1.18 for O.", "The remaining notes are on the crystal's structure and ground state.", "The crystal lies 7 meV per atom above another structure of this formula, a measured one (COD 1534920) in space group P2_1/c."]}, "run_times": {"this_property": ["r²SCAN DFPT Γ-point phonons, permittivity and Born charges with their ground state (36 atoms, 24 k-points, further k-points of its own for the field's response): 3.8 min on 16 vCPUs (AMD EPYC).", "r²SCAN DFPT Γ-point phonons with their ground state (36 atoms, 96 k-points): 6.4 min on 16 vCPUs (AMD EPYC).", "Together these used 2.7 vCPU-hours."]}}